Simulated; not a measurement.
{"formula": "CuScO2", "space_group": "R-3m", "property": "thermal expansion", "method": {"name": "the quasi-harmonic approximation to first order (Grüneisen's relation), by finite displacements in r²SCAN", "program": "The DFT code for the forces and stresses, with our own scripts for the phonons and their sums", "known_error": "In our test of r²SCAN on 31 insulators without moments, mostly simple and all bonded in three dimensions, the mean coefficient near 300 K was typically 9% from the measured one, and nine in ten were within 20%, while the seven whose axes were compared, all uniaxial, were typically 1 × 10⁻⁶/K off along an axis and 4 at worst, which a crystal that expands more may exceed."}, "notes": ["The phonons are frozen waves at 8 special wavevectors, in supercells of up to 24 atoms, with the crystal pulled and pushed by up to 0.8%.", "The modes and the stiffness are kept as at 0 K, so above 300 K a real crystal's coefficient usually rises further than these do.", "The full quasi-harmonic approximation, which lets the crystal soften as it swells and here, as a simplification, takes each frequency as a straight line in the strain, tends to overshoot in insulators.", "The listed modes are at the volume of 0 K, and their Grüneisen parameters are for pressure from all sides. A single mode's is less sure than a group's, above all at a low frequency.", "Left out are defects, melting and other changes of phase, and any anharmonicity beyond the modes' shift with strain.", "A mean coefficient is over the directions, and at one temperature unless a range is named. The bulk moduli are Reuss's bound. Those at 0 and 300 K are the static lattice's at those temperatures' volumes, so they have only the softening that comes from swelling. The modes are grouped by frequency, and their Grüneisen parameters are weighted by heat capacity. Those, the thermal pressures and any compliances are at the volume of 0 K with zero-point motion, and the mean coefficient is the thermal pressure over three times the modulus there.", "Wavevectors q are in the reciprocal axes of the conventional cell.", "The remaining notes are on the crystal's structure and ground state.", "r²SCAN binds monovalent Cu in oxides too weakly against divalent Cu and the metal, by about 0.1 eV for each Cu atom in our test against measurement. So it makes Cu₂O unstable against CuO and Cu, though the real one is stable.", "r²SCAN puts Cu's and Ag's filled d levels too high, so such a compound's gap is typically 0.8 to 1.5 eV too narrow, and can close."], "structure": {"cell": {"a": 3.216, "c": 17.031}, "sites": [["Cu", "3a", 0, 0, 0], ["Sc", "3b", 0, 0, 0.5], ["O", "6c", 0, 0, 0.107]], "relaxed_in": "r²SCAN", "starting_structure": "a measured one from the Crystallography Open Database"}, "values": {"mean_linear_expansion_at_300_K_1e-6_per_K": 3.8, "expansion_by_axis_at_300_K_1e-6_per_K": {"a": 6.2, "b": 6.2, "c": -0.8}, "thermal_pressure_by_axis_at_300_K_MPa_per_K": {"a": 1.7, "b": 1.7, "c": 0.95}, "compliances_at_0_K_per_TPa": {"S11 + S12": 4.23, "S13": -1.12, "S33": 3.18}, "mean_linear_expansion_by_temperature_1e-6_per_K": {"100 K": -0.4, "200 K": 2.3, "300 K": 3.8, "400 K": 4.6, "500 K": 5.1, "700 K": 5.5, "1000 K": 5.8, "1300 K": 5.9}, "mean_linear_expansion_from_300_to_1000_K_1e-6_per_K": 5.3, "fully_quasi_harmonic_expansion_at_300_K_1e-6_per_K": 3.9, "mean_gruneisen_parameter_at_300_K": 0.63, "mean_frequency_by_third_of_the_modes_cm-1": {"lowest": 120, "middle": 329, "highest": 547}, "gruneisen_parameter_by_third_of_the_modes": {"lowest": -0.6, "middle": 1.6, "highest": 1.2}, "part_of_mean_expansion_by_third_of_the_modes_1e-6_per_K": {"lowest": -1.4, "middle": 3.4, "highest": 1.9}, "thermal_pressure_at_300_K_MPa_per_K": 1.6, "zero_point_swelling_percent_of_volume": 0.67, "volume_at_300_K_Å3_per_atom": 12.81, "density_at_300_K_g_per_cm3": 4.55, "static_bulk_modulus_GPa": 143, "bulk_modulus_at_0_K_GPa": 140, "bulk_modulus_at_300_K_GPa": 139, "heat_capacity_at_constant_pressure_at_300_K_J_per_K_mol_atoms": 19.7, "specific_heat_at_300_K_J_per_g_K": 0.561, "calculated_wavevectors": [{"at": "q = (0, 1/6, 1/3)", "percent_of_zone": 11.1, "modes_as_cm-1_and_gruneisen_parameter": [[60, -0.7], [70, 0.2], [96, 0.0], [151, 0.3], [201, 0.69], [316, 1.06], [352, 2.13], [385, 1.53], [386, 1.38], [528, 1.36], [628, 1.31], [685, 1.11]]}, {"at": "q = (1/6, 0, 7/6)", "percent_of_zone": 11.1, "modes_as_cm-1_and_gruneisen_parameter": [[91, -0.6], [97, -0.1], [121, -0.4], [162, 0.7], [216, 1.06], [275, 1.07], [336, 2.54], [396, 1.4], [401, 1.21], [452, 1.76], [639, 1.14], [717, 1.12]]}, {"at": "q = (1/2, 0, 1/2)", "percent_of_zone": 5.6, "modes_as_cm-1_and_gruneisen_parameter": [[61, -2.0], [95, -0.3], [147, -1.1], [208, 0.78], [209, 1.23], [351, 2.52], [363, 2.04], [380, 1.47], [448, 1.02], [500, 1.19], [609, 1.24], [649, 1.28]]}, {"at": "q = (0, 1/2, 1)", "percent_of_zone": 5.6, "modes_as_cm-1_and_gruneisen_parameter": [[45, -3.5], [95, -0.6], [124, -1.6], [212, 1.07], [213, 1.15], [357, 1.72], [378, 2.11], [382, 1.73], [440, 1.28], [484, 1.26], [614, 1.18], [646, 1.24]]}, {"at": "q = (1/6, 1/6, 0)", "percent_of_zone": 11.1, "modes_as_cm-1_and_gruneisen_parameter": [[79, -1.9], [82, -0.8], [92, -0.3], [196, 1.02], [272, 0.98], [295, 1.17], [367, 1.94], [377, 1.88], [382, 1.35], [540, 1.29], [628, 1.38], [652, 1.08]]}, {"at": "q = (1/6, 1/6, 3/2)", "percent_of_zone": 11.1, "modes_as_cm-1_and_gruneisen_parameter": [[76, -1.1], [99, -0.6], [183, 1.02], [198, 0.88], [208, 0.07], [307, 1.47], [349, 2.39], [388, 1.7], [398, 1.19], [497, 1.54], [603, 1.21], [691, 1.13]]}, {"at": "q = (1/3, 1/6, 2/3)", "percent_of_zone": 22.2, "modes_as_cm-1_and_gruneisen_parameter": [[66, -1.6], [88, -0.7], [140, -1.3], [207, 1.12], [255, 1.02], [348, 2.36], [377, 2.0], [388, 1.7], [407, 0.92], [509, 1.21], [606, 1.25], [650, 1.25]]}, {"at": "q = (1/6, 1/3, 5/6)", "percent_of_zone": 22.2, "modes_as_cm-1_and_gruneisen_parameter": [[56, -2.4], [90, -0.7], [129, -1.6], [212, 1.1], [256, 1.12], [352, 1.98], [381, 1.95], [389, 1.85], [403, 1.08], [502, 1.25], [608, 1.22], [649, 1.23]]}]}, "measured": ["Measured: volume 12.75 Å³/atom (diffraction)."], "ground_state": {"method": "r²SCAN", "program": "dft", "energy_above_hull_meV_per_atom": 12, "magnetic_order": "none"}, "notes_on_the_results": {"notes": ["As a check, a set that samples the zone more coarsely (3 special wavevectors, in supercells of up to 16 atoms) gives a mean coefficient of 4.0 × 10⁻⁶/K and a mean Grüneisen parameter of 0.66, both at 300 K. Along an axis the two sets' coefficients differ by up to 0.3 × 10⁻⁶/K. Both sets were chosen by the learned potentials PET-MAD and PET-OMat, which give 4.0 and −1.5 × 10⁻⁶/K for the mean coefficient at 300 K, on structures that the potentials relaxed and DFT didn't.", "In the coarser set of wavevectors, the Grüneisen parameters of the groups of modes differ by up to 0.07, and their mean frequencies by up to 1%.", "Modes with a negative Grüneisen parameter, which stiffen as the crystal swells, take 1.9 × 10⁻⁶/K from the mean coefficient, which is 34% of what the rest adds. In the coarser set that share is 31%. They lie at 87 cm⁻¹ on average, with 70% of their kinetic energy on Cu.", "In DFT the crystal has no imaginary mode at the wavevectors that were calculated for these numbers, near the volume that zero-point motion gives it. It is stable throughout the zone in the learned potentials PET-MAD and PET-OMat, on structures that the potentials relaxed and DFT didn't. But in the learned potential PET-OMAD, which relaxes the structure in place of DFT, the crystal has an imaginary mode of 55i cm⁻¹ at rest or under a slight strain. None of the distortions that DFT tried, which a separate search in learned potentials chose and which were frozen in with nothing relaxed, lowers its energy by as much as 0.3 meV per atom. If it has a very soft mode after all, so few wavevectors miss what that adds.", "A separate calculation of its harmonic spectrum, by frozen waves, found no imaginary mode at its own wavevectors."]}, "run_times": {"this_property": ["The learned potential PET-OMAD, relaxation, and quasi-harmonic phonons in supercells (4-atom unit cell): 50 s on 4 vCPUs (AMD EPYC).", "The learned potential PET-MAD, relaxation, and quasi-harmonic phonons in supercells (4-atom unit cell): 54 s on 4 vCPUs (AMD EPYC).", "The learned potential PET-OMat, relaxation, and quasi-harmonic phonons in supercells (4-atom unit cell): 48 s on 4 vCPUs (AMD EPYC).", "The learned potential PET-MAD, search for soft phonons and shears in small supercells, with nothing relaxed (4-atom unit cell, 18 irreducible q-points): 33 s on 4 vCPUs (AMD EPYC).", "The learned potential PET-OMat, search for soft phonons and shears in small supercells, with nothing relaxed (4-atom unit cell, 18 irreducible q-points): 28 s on 4 vCPUs (AMD EPYC).", "r²SCAN single point, 59 runs: from 4 s (4 atoms, 500 k-points) to 24 s (8 atoms, 240 k-points) on 4 vCPUs (AMD EPYC), summing to 17 min.", "r²SCAN single point, 165 runs: from 9 s (16 atoms, 128 k-points) to 34 s (24 atoms, 80 k-points) on 16 vCPUs, summing to 48 min.", "Together these used 14 vCPU-hours."]}}